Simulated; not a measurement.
{"formula": "TiWNi6", "space_group": "P-6m2", "property": "electric field gradients and quadrupole couplings", "method": {"name": "r²SCAN", "program": "our DFT code", "known_error": "In our tests on 74 crystals, 83 quadrupole couplings of various elements lay typically 10% from the measured ones, and within 25% four times in five, though small ones can be far off."}, "notes": ["The gradients are for atoms at rest. Vzz is the tensor's principal value of largest size. A coupling is the size of eQVzz/h, for the isotope's tabulated quadrupole moment Q (Stone, IAEA, INDC(NDS)-0833, 2021). A site's number counts its element's sites in the structure's order.", "Spin–orbit coupling is left out, which can move the gradients at and beside W. In our tests it moved some heavy elements' by next to nothing, and Bi's in Bi₂Se₃ by over half.", "We haven't compared a gradient at W with measurement, so the known error doesn't cover it."], "caution": "Some of these results are doubtful; see the notes after them.", "structure": {"cell": {"a": 5.02, "c": 4.214}, "sites": [["Ti", "1a", 0, 0, 0], ["W", "1d", "1/3", "2/3", 0.5], ["Ni", "3j", 0.501, 0.499, 0], ["Ni", "3k", 0.8299, 0.1701, 0.5]], "relaxed_in": "r²SCAN", "starting_structure": "a calculated one, made by putting other elements into a structure from the Materials Project or the Crystallography Open Database and relaxing it with the learned potential PET-OMat"}, "values": {"sites": {"Ti": {"Vzz_1e21_V_per_m2": -1.6, "asymmetry": 0.0, "Vzz_axis": "along c", "isotope": "49Ti", "quadrupole_coupling_size_MHz": 9.55, "highest_NQR_line_MHz": 2.05}, "W": {"Vzz_1e21_V_per_m2": -16.5, "asymmetry": 0.0}, "Ni1": {"Vzz_1e21_V_per_m2": 3.55, "asymmetry": 0.38, "isotope": "61Ni", "quadrupole_coupling_size_MHz": 13.9, "highest_NQR_line_MHz": 7.13}, "Ni2": {"Vzz_1e21_V_per_m2": -4.21, "asymmetry": 0.53, "isotope": "61Ni", "quadrupole_coupling_size_MHz": 16.5, "highest_NQR_line_MHz": 8.63}}}, "ground_state": {"method": "r²SCAN", "program": "our DFT code", "energy_above_hull_meV_per_atom": 23, "magnetic_order": "none"}, "notes_on_the_results": {"notes": ["The gradient at Ni1 and Ni2 is less sure than the known error says. In our repeats of gradients over 0.3 × 10²¹ V/m² that passed our other checks, our DFT code's and VASP's sizes differed by over a quarter at 17 of 48 sites of Ni and 12 of 44 of Ir, against 4% of all others.", "At W, Ni1 and Ni2, a coarser mesh of k-points may change the gradient by up to a quarter, or by 0.04 × 10²¹ V/m² where it is small."]}, "run_times": {"this_property": ["Our DFT code, r²SCAN single point with electric field gradients (8 atoms, 4,864 k-points): 24 s on 16 vCPUs (AMD EPYC).", "Our DFT code, r²SCAN single point with electric field gradients (8 atoms, 2,535 k-points): 40 s on 4 vCPUs (AMD EPYC).", "Together these used 9.1 vCPU-minutes."]}}